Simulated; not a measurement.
{"formula": "Sr3InO", "space_group": "Pm-3m", "property": "magnetic ground state among collinear orders", "method": {"name": "r²SCAN+rVV10", "program": "dft", "known_error": "On metals with no moment on V to Ni or in an f shell in our tests, it told rightly whether a magnet has a net moment or is an antiferromagnet in 4 of 7, gave moments to 7 of 18 that have no magnetic order, and made weak magnets' moments several times too large. Its competing phases and elements may have used one too. Put on one zero, their energies agreed within 0.13 meV per atom in nine of ten, but about one magnetic run in fifty ended in another state."}, "notes": ["The moments are spins alone, and a site's is that within a sphere whose radius is about 0.4 of its atom's shortest bond.", "r²SCAN+rVV10 can give a metal moments that are too large, or that the real one lacks, and can choose the wrong order."], "caution": "Some of these results are doubtful; see the notes after them.", "structure": {"cell": {"a": 5.178}, "sites": [["Sr", "3c", 0, 0.5, 0.5], ["In", "1a", 0, 0, 0], ["O", "1b", 0.5, 0.5, 0.5]], "relaxed_in": "r²SCAN+rVV10", "starting_structure": "a calculated one, made by putting other elements into a structure from the Materials Project or the Crystallography Open Database and relaxing it with the learned potential PET-OMat"}, "values": {"magnetic_order": "antiferromagnetic", "kind_of_order_is_decided_in_this_method": true, "net_moment_μB_per_formula_unit": 0.0, "site_moments_μB": {"In": [0.25, -0.25]}, "list_of_orders": [{"order": "parallel spins", "energy_meV_per_magnetic_atom": 0}, {"order": "the ground state's order (spins opposed in 1/6 of the In–In pairs at 5.18 Å)", "energy_meV_per_magnetic_atom": 2.8}, {"order": "spins opposed in 1/3 of the In–In pairs at 5.18 Å", "energy_meV_per_magnetic_atom": 18.5}, {"order": "no moments", "energy_meV_per_magnetic_atom": 27}]}, "ground_state": {"method": "r²SCAN+rVV10", "program": "dft", "energy_above_hull_meV_per_atom": 0}, "notes_on_the_results": {"notes": ["By their coarse meshes of k-points, the list's energies can be several meV off.", "Spins are opposed in 1/6 of the In–In pairs at 5.18 Å and in 1/3 at 7.32 Å. The spins form (100) layers 5.2 Å apart, two up and two down.", "This is the lowest state found from six collinear starts. The list's distances and energies, per In, are from rougher runs with fewer k-points, on the structure relaxed from parallel spins. With the two compared states relaxed and with the full k-points, this state lies 10.6 meV per In below parallel spins.", "In its magnetic order, a distortion strains the crystal by up to 1.6% and shifts atoms by up to 0.01 Å, which is averaged out in the structure that is given."]}}